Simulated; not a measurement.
{"formula": "K2YbMgP2", "space_group": "P-4m2", "property": "spin–orbit splittings at the band edges", "method": {"name": "r²SCAN with spin–orbit coupling", "program": "dft", "known_error": "In our tests on 11 semiconductors with no atom heavier than tellurium, r²SCAN's split-off energies were typically 5% under the measured ones (in Carrier and Wei, arXiv:cond-mat/0403409), while its gaps are usually too narrow, and its spin splittings have had only one test against measurement (Sakano et al., arXiv:1205.3005)."}, "notes": ["The bands, and so the gap, were made self-consistent with spin–orbit coupling, with no atom moved.", "Coordinates of k are in the reciprocal axes of the conventional cell.", "The remaining notes are on the crystal's structure and ground state.", "r²SCAN binds trivalent Yb too weakly, by about 0.6 eV for each Yb atom beyond its usual error, and divalent YbCl₂ by 0.4, in our tests against measurement.", "r²SCAN puts ytterbium's filled 4f states too high, so the real gap may be much wider than r²SCAN's.", "The ground state's two gaps alone don't show whether spin–orbit coupling has inverted the bands.", "With spin–orbit coupling a gap in r²SCAN+rVV10 is usually too narrow, unless the bands are inverted, so it needn't be nearer the real one than the gap without."], "values": {"r²SCAN_gap_without_the_coupling_eV": 0.43, "r²SCAN_gap_with_the_coupling_eV": 0.16, "valence_top_at": "near k = (0.25, 0.25, 0)", "conduction_bottom_at": "M", "valence_spin_splitting_meV": 43, "conduction_spin_splitting_meV": 0, "conduction_spin_splitting_coefficient_α_eV_Å": "under 0.05"}, "structure": {"cell": {"a": 4.645, "c": 7.548}, "sites": [["K", "2g", 0, 0.5, 0.3693], ["Yb", "1a", 0, 0, 0], ["Mg", "1b", 0.5, 0.5, 0], ["P", "2g", 0, 0.5, 0.8103]], "relaxed_in": "r²SCAN+rVV10", "starting_structure": "a calculated one from the Open Quantum Materials Database"}, "ground_state": {"method": "r²SCAN+rVV10", "program": "dft", "energy_above_hull_meV_per_atom": 26, "magnetic_order": "none"}, "notes_on_the_results": {"notes": ["Without the coupling, neither edge is a threefold level that lies clear of the other bands, so no split-off energy is given.", "Spins at the valence edge: the band's two branches lie 43 meV apart. The edge is a valley away from the k-points at which time reversal makes them meet, so it has no linear coefficient. Of such points the band comes nearest to the edge at M, 29 meV lower, near which its branches part by 2αk, with α of 0.06 eV Å across [0 0 1] and next to nothing along it.", "Spins at the conduction edge: the band's two branches lie within 1 meV of each other. Near M they have no splitting that is linear in k, or one with a coefficient under 0.05 eV Å. The fit gives about 0.011, which is too small to be resolved here."]}, "run_times": {"this_property": ["r²SCAN single point, 2 runs (6 atoms): 6 s (75 k-points) and 12 s (256 k-points) on 4 vCPUs (Intel Xeon).", "r²SCAN single point with band energies, 2 runs (6 atoms, 128 k-points): 11 s (bands at 17 k-points) and 20 s (bands at 88 k-points) on 4 vCPUs (Intel Xeon).", "r²SCAN+SOC single point with band energies (6 atoms, 96 k-points, with a search for the band edges over many further k-points): 10 s on 16 vCPUs (Intel Xeon).", "Together these used 5.9 vCPU-minutes."]}}